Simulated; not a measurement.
{"formula": "C9H13ClN2O6", "space_group": "P2_1", "property": "effective masses", "method": {"name": "r²SCAN+rVV10 without spin–orbit coupling or phonons, as the bare bands' conductivity masses, averaged over each edge's carriers at 300 K", "program": "The DFT code and BoltzTraP2 26.3.1"}, "notes": ["A carrier's mass is the harmonic mean over directions.", "The distance to the next band is the least at one k-point, among the states within 0.1 eV of the edge.", "Values are capped at 50 mₑ. A heavier mass is only rough, and the interpolation's noise can make it far too light.", "Coordinates of k are in the reciprocal axes of the conventional cell.", "The remaining notes are on the crystal's structure and ground state.", "In a crystal of molecules, the gap in r²SCAN+rVV10 was typically 35 to 45% narrower than by G₀W₀ in our tests."], "values": {"electron_mass_mₑ": 7.9, "electron_masses_by_direction_mₑ": {"along b": 2.7, "along a": "over 50", "normal to the ab plane": "over 50"}, "electron_density_of_states_mass_mₑ": 12, "effective_density_of_conduction_states_at_300_K_per_cm3": 1e+21, "conduction_bottom_at": "near k = (0.04, 0.43, −0.51)", "distance_to_the_next_conduction_band_eV": 0.0, "hole_mass_mₑ": 6.6, "hole_masses_by_direction_mₑ": {"along b": 2.3, "at 13° from a": "over 50", "at 13° from the normal to the ab plane": "over 50"}, "hole_density_of_states_mass_mₑ": 13, "effective_density_of_valence_states_at_300_K_per_cm3": 1.1e+21, "valence_top_at": "near k = (0.04, 0.48, 0)", "distance_to_the_next_valence_band_eV": 0.0}, "structure": {"cell": {"a": 7.897, "b": 4.912, "c": 15.701, "beta": 104.48}, "sites": [["C", "2a", 0.0114, 0, 0.1655], ["C", "2a", 0.0913, 0.2379, 0.8552], ["C", "2a", 0.1648, 0.1133, 0.6734], ["C", "2a", 0.1685, 0.1474, 0.5865], ["C", "2a", 0.266, 0.2803, 0.7387], ["C", "2a", 0.2706, 0.2343, 0.8342], ["C", "2a", 0.275, 0.3503, 0.5659], ["C", "2a", 0.373, 0.4795, 0.7162], ["C", "2a", 0.3785, 0.5168, 0.6295], ["H", "2a", 0.0022, 0.1601, 0.9655], ["H", "2a", 0.0123, 0.0707, 0.8209], ["H", "2a", 0.084, -0.0465, 0.6901], ["H", "2a", 0.0926, 0.0192, 0.5348], ["H", "2a", 0.1738, 0.188, 0.2576], ["H", "2a", 0.1851, 0.3456, 0.9882], ["H", "2a", 0.1932, 0.01, 0.9678], ["H", "2a", 0.3041, 0.5397, 0.2144], ["H", "2a", 0.3153, 0.55, 0.3164], ["H", "2a", 0.3529, 0.3917, 0.8738], ["H", "2a", 0.4525, 0.6081, 0.7667], ["H", "2a", 0.4649, -0.0056, 0.8834], ["H", "2a", 0.4608, 0.6714, 0.6116], ["O", "2a", 0.0123, 0.1697, 0.1091], ["O", "2a", 0.0973, 0.018, 0.2482], ["O", "2a", 0.1855, 0.236, 0.4193], ["O", "2a", 0.3064, 0.43, 0.2665], ["O", "2a", 0.338, 0.9712, 0.8616], ["O", "2a", 0.3674, 0.5711, 0.4552], ["N", "2a", 0.121, 0.1851, 0.9504], ["N", "2a", 0.2766, 0.3876, 0.4742], ["Cl", "2a", 0.2939, 0.6807, 0.0785]], "relaxed_in": "r²SCAN+rVV10", "starting_structure": "a measured one from the Crystallography Open Database"}, "ground_state": {"method": "r²SCAN+rVV10", "program": "dft", "energy_above_hull_meV_per_atom": 270, "magnetic_order": "none"}, "notes_on_the_results": {"notes": ["The conduction band comes within 0.02 eV of its bottom at a point near k = (0.04, 0.48, 0) too.", "Electrons, whose edge lies at a point near k = (0.04, 0.43, −0.51): 2.68 mₑ along b, 120 along a and 10000 normal to the ab plane, with a harmonic mean of 7.87. Their band comes within 0.02 eV of that edge at a point near k = (0.04, 0.48, 0), where the gap counts as direct. Their density-of-states mass, with all bands and valleys, is 11.7 mₑ. At the edge's own wavevector, the next band lies 0.04 eV higher. Among the states within 0.1 eV of the edge, that vertical distance falls to zero.", "Holes, whose edge lies at a point near k = (0.04, 0.48, 0): 2.31 mₑ along b, 60 at 13° from a and 190 at 13° from the normal to the ab plane, with a harmonic mean of 6.60. Their density-of-states mass, with all bands and valleys, is 12.6 mₑ. Two bands meet at the edge, to within 5 meV.", "The remaining notes are on the crystal's structure and ground state.", "Its volume ends 6% smaller than in the measured structure from which it began. The calculation leaves out thermal and zero-point expansion."], "on_the_method": {"known_error": "We have no test on crystals of molecules or on bands as narrow as its electrons' and holes', whose masses depend strongly on the functional, and whose real carriers often hop as small polarons."}}, "run_times": {"this_property": ["r²SCAN+rVV10 single point with band energies, 5 runs (62 atoms, 18 k-points): from 15 s (bands at 39 k-points) to 4.4 min (bands at 320 k-points) on 16 vCPUs, summing to 9.4 min.", "BoltzTraP2, band interpolation and Boltzmann transport (62 atoms, 11 bands, 125 irreducible k-points): 3 s on 4 vCPUs (AMD EPYC).", "Together these used 2.5 vCPU-hours."]}}